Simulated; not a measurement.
{"material": "amorphous SiO₂/largely crystalline HfO₂ with an oxide layer of 75% Al and 25% P", "family": "dipole layers between amorphous silica and largely crystalline hafnia", "design": {"dopant": "Al", "codopant": "P", "share": 25}, "added_cations_1e14_per_cm2": {"Al": 5.44, "P": 1.81}, "method": "Learned potentials made this structure. NEP89 quenched the two films, and PET-MAD relaxed them, and then, with every mass set to 25 u, melted the middle of the stack at 5000 K, held it at 3200 K for 4.5 ps, cooled it to 1400 K in 9 ps and then to 100 K, and relaxed it. r²SCAN at 500 eV (PAW, Γ point, dipole correction) then relaxed it for up to 12 steps, towards 0.12 eV/Å. Atoms tagged 0 stayed where the potentials put them, and those tagged 2 moved as one body. The undoped stacks' and crystalline oxides' values were calculated beforehand in the DFT code, with the same PAW files. A threshold shift is the vacuum step of a blank, which is the same stack with a layer of HfO₂, less this stack's. In trials with P alone, no chain of bonds joined the silica to the hafnia in 3 of 16 cells. The shift of such a cell is that of two separate faces with the oxide between them, and not of a bonded gate stack.", "check_against_measurements": "This method missed its check: for six elements, differences between mean shifts were 0.32 V off, where 0.25 was allowed and predicting no change gives 0.44. That supports a large change's direction, and not its size. The other quantities are unchecked. Measured with Al alone, in other stacks: +40 mV for each 10¹⁴/cm² (Suarez-Segovia et al., IEEE Electron Device Letters), and +0.12 V for 0.56 nm of its oxide (Zheng et al., IEEE Transactions on Electron Devices, 2022). No measured shift was compared for P.", "limits": "There is no silicon channel, gate metal or fixed charge, and the layer was put at the interface by hand. The potentials have no explicit long-range electrostatics. PET-MAD's energies favour large dipoles more than r²SCAN's do, so it probably exaggerates differences between layers. The slab's free faces can set its gap. The melt's height is fixed by an assumed volume for each oxide, which the added thickness mostly repeats.", "note": "This is one small glass. Its step scatters from glass to glass by 0.6 to 1.2 V, depending on the layer, so only the mean of many is a prediction. A state's shares are as the DFT code divides it among the atoms, and another division would give other shares.", "zero_of_the_shifts": "The blank only adds HfO₂ to HfO₂, which should shift nothing, yet its vacuum step lies 0.26 ± 0.05 V from that of the stack with no layer, for an unknown cause. So the zero of these shifts is unsure by about that much, and those from the blank were mostly more negative than the measured ones.", "threshold_shift_of_all_cells_V": {"mean": 0.041, "standard_error": 0.094, "cells": 127, "mean_from_the_stack_with_no_layer": 0.302}, "r2SCAN": {"vacuum_step_hafnia_less_silica_eV": -1.761, "slab_gap_eV": 4.017, "highest_filled_state_shares": {"Si": 0.05, "O": 0.94, "Hf": 0.0, "P": 0.0, "Al": 0.01}, "lowest_empty_state_shares": {"Si": 0.0, "O": 0.39, "Hf": 0.6, "P": 0.0, "Al": 0.0}, "threshold_shift_V": 0.52, "largest_force_left_eV_per_angstrom": 0.092, "dopants": {"Al": {"effective_coordination_number": 4.33, "oxygen_bond_angstrom": 1.813, "share_of_its_oxygens_on_Si": 0.28, "share_of_its_oxygens_on_Hf": 0.68}, "P": {"effective_coordination_number": 3.96, "oxygen_bond_angstrom": 1.54, "share_of_its_oxygens_on_Si": 0.0, "share_of_its_oxygens_on_Hf": 0.75}}, "Si_O_Si_bridges": 44, "oxygens_on_one_Si": 8, "O_O_bonds": 0}, "structure_from_the_learned_potentials": {"cell_angstrom": [10.5, 10.5, 29.0], "elements": "Si Si O O O O Si Si O Si Si Si O O Si O O O O O Si Si Si O Si Si O O Si Si O Si O O O O O Si Si O O O O O O O O O O O Si O Si O O O Si O O O Si O O O O O O O O Si Si O O O O O Hf Hf Hf O O O Hf O O O O O Hf O Hf O Hf O O O O Hf O O Hf O Hf Hf Hf O O Hf Hf O Hf O O O O O Hf O O O O O Hf Hf Hf O Hf O Hf O O O O O O Hf O O O O O Hf O Hf P O O O O O O O Al O Al Al Al Al O Al O O O O O P", "tags": "1110111010001000001010101001111100010000111001100100101001011110011001011121111112121222212121211222122211121122221211122121211222111122222211211111111111111111111111", "positions_angstrom": [[0.152, 0.443, 11.041], [8.211, 0.957, 9.222], [1.88, 5.698, 9.565], [2.651, 1.291, 7.235], [2.396, 2.369, 13.431], [6.134, 8.747, 12.419], [2.924, 8.302, 12.386], [8.625, 1.405, 6.126], [7.518, 6.539, 12.347], [2.862, 2.906, 7.166], [1.826, 6.92, 8.519], [10.411, 3.842, 6.076], [3.545, 7.036, 11.659], [6.499, 3.457, 7.399], [7.624, 4.631, 7.443], [4.256, 3.054, 6.244], [7.015, 5.874, 6.619], [8.949, 10.359, 5.703], [1.549, 7.991, 13.222], [7.37, 8.236, 5.578], [5.569, 8.634, 13.936], [3.783, 0.12, 7.273], [2.713, 4.362, 9.941], [3.461, 9.398, 6.242], [7.502, 8.089, 11.793], [7.291, 8.768, 8.784], [8.755, 1.414, 7.769], [4.516, 0.543, 17.334], [9.654, 3.123, 12.309], [7.839, 3.897, 10.268], [5.727, 9.953, 14.802], [3.854, 5.533, 12.116], [2.096, 7.242, 5.372], [6.136, 8.044, 7.894], [7.091, 1.838, 5.64], [2.644, 4.974, 13.0], [9.135, 4.276, 6.989], [0.604, 6.722, 5.86], [6.324, 7.329, 6.43], [3.176, 3.6, 8.624], [10.42, 1.929, 11.584], [8.818, 8.754, 12.32], [7.656, 2.328, 9.897], [7.843, 4.937, 9.007], [9.776, 2.42, 5.494], [7.392, 8.006, 10.189], [1.675, 8.332, 9.318], [1.421, 3.504, 6.659], [3.222, 7.095, 7.695], [9.19, 4.132, 11.111], [3.409, 7.758, 6.217], [8.639, 8.682, 7.825], [6.678, 5.202, 12.627], [4.869, 7.239, 5.708], [3.078, 9.461, 11.302], [10.0, 7.893, 5.595], [8.78, 8.806, 6.176], [1.414, 0.357, 9.973], [7.026, 10.352, 9.032], [6.684, 4.201, 11.388], [1.809, 3.625, 12.642], [5.16, 5.469, 13.028], [1.89, 3.479, 11.007], [5.224, 0.85, 7.048], [3.758, 9.966, 8.734], [0.29, 3.943, 13.129], [4.076, 4.761, 10.721], [0.204, 5.249, 5.239], [0.657, 6.54, 7.477], [2.503, 9.675, 9.783], [5.748, 2.313, 6.527], [9.328, 0.199, 10.105], [3.141, 7.142, 19.18], [6.488, 9.616, 20.07], [7.958, 2.588, 23.755], [6.167, 7.816, 18.232], [5.013, 4.197, 19.61], [1.961, 6.156, 17.986], [4.772, 8.04, 19.666], [8.643, 0.806, 15.618], [8.804, 4.65, 19.068], [2.708, 6.093, 23.749], [10.376, 8.054, 19.679], [10.4, 2.591, 23.698], [7.922, 9.283, 16.972], [7.96, 6.087, 23.75], [2.701, 9.592, 23.753], [10.353, 7.844, 21.741], [9.104, 7.84, 23.328], [2.24, 6.674, 16.067], [6.517, 9.588, 22.228], [8.952, 2.141, 20.076], [9.105, 0.837, 23.33], [0.735, 6.102, 20.028], [7.631, 4.335, 21.939], [9.184, 9.803, 19.248], [1.028, 9.642, 20.141], [3.852, 0.839, 23.328], [5.104, 0.838, 21.744], [7.633, 0.836, 21.942], [2.336, 2.985, 18.221], [5.104, 7.837, 21.741], [3.852, 7.841, 23.325], [3.854, 4.34, 23.33], [6.619, 0.519, 16.161], [3.952, 9.812, 19.668], [2.048, 0.815, 17.963], [1.268, 6.093, 22.222], [7.352, 6.05, 18.366], [8.143, 6.426, 16.52], [6.518, 6.087, 22.227], [7.632, 7.839, 21.94], [5.104, 4.338, 21.745], [10.355, 0.839, 21.742], [0.341, 9.098, 15.186], [10.4, 6.092, 23.695], [9.418, 8.14, 16.363], [6.83, 1.055, 18.143], [1.01, 2.711, 19.996], [2.382, 7.844, 21.934], [2.383, 0.842, 21.937], [3.44, 4.708, 18.454], [6.517, 2.585, 22.228], [2.226, 8.404, 15.26], [1.265, 9.593, 22.223], [6.357, 2.643, 20.112], [5.191, 0.804, 19.509], [10.396, 9.593, 23.698], [1.268, 2.592, 22.225], [2.706, 2.592, 23.754], [6.375, 4.25, 18.1], [6.017, 6.006, 20.07], [3.912, 2.415, 19.449], [6.359, 2.245, 15.353], [5.142, 9.588, 23.696], [9.105, 4.337, 23.326], [5.148, 2.588, 23.702], [5.15, 6.092, 23.701], [7.953, 9.588, 23.761], [2.382, 4.341, 21.939], [8.498, 7.471, 19.217], [7.884, 2.794, 18.639], [10.354, 4.338, 21.74], [10.411, 0.866, 19.622], [3.063, 0.086, 17.053], [9.755, 1.723, 17.711], [0.372, 1.869, 15.415], [7.352, 4.851, 14.131], [0.427, 10.051, 12.328], [2.711, 2.948, 16.344], [2.943, 9.062, 17.095], [0.342, 7.612, 17.736], [7.589, 9.038, 18.755], [2.707, 0.327, 15.534], [2.112, 1.978, 15.066], [10.468, 4.403, 19.772], [7.648, 3.154, 14.68], [7.705, 6.521, 14.776], [8.466, 2.635, 13.256], [10.268, 8.743, 13.323], [8.786, 3.221, 16.107], [9.188, 7.457, 14.478], [3.862, 8.536, 13.783], [0.867, 4.421, 18.132], [6.211, 7.396, 14.702], [9.581, 1.871, 16.167]]}, "structure_after_r2SCAN": {"cell_angstrom": [10.5, 10.5, 29.0], "elements": "Si Si O O O O Si Si O Si Si Si O O Si O O O O O Si Si Si O Si Si O O Si Si O Si O O O O O Si Si O O O O O O O O O O O Si O Si O O O Si O O O Si O O O O O O O O Si Si O O O O O Hf Hf Hf O O O Hf O O O O O Hf O Hf O Hf O O O O Hf O O Hf O Hf Hf Hf O O Hf Hf O Hf O O O O O Hf O O O O O Hf Hf Hf O Hf O Hf O O O O O O Hf O O O O O Hf O Hf P O O O O O O O Al O Al Al Al Al O Al O O O O O P", "tags": "1110111010001000001010101001111100010000111001100100101001011110011001011121111112121222212121211222122211121122221211122121211222111122222211211111111111111111111111", "positions_angstrom": [[0.208, 0.492, 11.013], [8.218, 0.966, 9.231], [1.925, 5.716, 9.58], [2.651, 1.291, 7.235], [2.657, 2.5, 13.41], [6.399, 8.917, 12.4], [3.158, 8.426, 12.381], [8.625, 1.405, 6.126], [7.695, 6.642, 12.387], [2.862, 2.906, 7.166], [1.826, 6.92, 8.519], [10.411, 3.842, 6.076], [3.797, 7.164, 11.665], [6.499, 3.457, 7.399], [7.624, 4.631, 7.443], [4.256, 3.054, 6.244], [7.015, 5.874, 6.619], [8.949, 10.359, 5.703], [1.807, 8.14, 13.245], [7.37, 8.236, 5.578], [5.84, 8.825, 13.918], [3.783, 0.12, 7.273], [2.821, 4.417, 9.929], [3.461, 9.398, 6.242], [7.708, 8.165, 11.755], [7.291, 8.768, 8.784], [8.755, 1.414, 7.769], [4.874, 0.781, 17.305], [9.832, 3.217, 12.239], [7.929, 3.918, 10.271], [6.035, 10.136, 14.793], [4.037, 5.633, 12.072], [2.096, 7.242, 5.372], [6.136, 8.044, 7.894], [7.091, 1.838, 5.64], [2.799, 5.101, 12.934], [9.135, 4.276, 6.989], [0.604, 6.722, 5.86], [6.324, 7.329, 6.43], [3.176, 3.6, 8.624], [10.545, 1.999, 11.515], [9.082, 8.759, 12.202], [7.696, 2.35, 9.916], [7.843, 4.937, 9.007], [9.776, 2.42, 5.494], [7.47, 7.999, 10.174], [1.694, 8.324, 9.344], [1.421, 3.504, 6.659], [3.222, 7.095, 7.695], [9.334, 4.176, 11.017], [3.409, 7.758, 6.217], [8.639, 8.682, 7.825], [6.852, 5.303, 12.663], [4.869, 7.239, 5.708], [3.182, 9.551, 11.262], [10.0, 7.893, 5.595], [8.78, 8.806, 6.176], [1.427, 0.357, 9.916], [7.026, 10.352, 9.032], [6.852, 4.28, 11.444], [2.005, 3.718, 12.617], [5.321, 5.548, 13.022], [2.074, 3.5, 11.008], [5.224, 0.85, 7.048], [3.758, 9.966, 8.734], [0.475, 4.025, 13.059], [4.202, 4.875, 10.657], [0.204, 5.249, 5.239], [0.657, 6.54, 7.477], [2.518, 9.68, 9.771], [5.748, 2.313, 6.527], [9.344, 0.239, 10.13], [3.62, 7.401, 19.164], [6.952, 9.932, 20.025], [8.426, 2.916, 23.701], [6.613, 8.132, 18.193], [5.459, 4.504, 19.552], [2.435, 6.462, 17.928], [5.226, 8.341, 19.626], [8.958, 1.063, 15.552], [9.253, 4.947, 19.014], [3.176, 6.421, 23.694], [10.84, 8.371, 19.619], [10.868, 2.919, 23.644], [8.35, 9.547, 16.922], [8.428, 6.415, 23.696], [3.17, 9.92, 23.698], [10.822, 8.172, 21.687], [9.573, 8.168, 23.274], [2.698, 6.973, 16.016], [6.986, 9.916, 22.173], [9.408, 2.452, 20.006], [9.574, 1.165, 23.276], [1.196, 6.414, 19.98], [8.099, 4.663, 21.884], [9.638, 10.105, 19.21], [1.484, 9.956, 20.088], [4.32, 1.167, 23.274], [5.572, 1.166, 21.689], [8.101, 1.164, 21.888], [2.784, 3.293, 18.164], [5.573, 8.165, 21.687], [4.32, 8.169, 23.271], [4.322, 4.668, 23.275], [6.943, 0.724, 16.138], [4.402, 10.108, 19.66], [2.427, 1.104, 17.981], [1.737, 6.421, 22.168], [7.78, 6.34, 18.336], [8.469, 6.642, 16.452], [6.986, 6.415, 22.172], [8.1, 8.167, 21.886], [5.572, 4.666, 21.691], [10.824, 1.167, 21.688], [0.625, 9.288, 15.162], [10.869, 6.42, 23.641], [9.77, 8.308, 16.349], [7.226, 1.342, 18.094], [1.458, 3.043, 19.935], [2.85, 8.171, 21.879], [2.851, 1.17, 21.882], [3.905, 4.994, 18.357], [6.985, 2.913, 22.174], [2.537, 8.708, 15.241], [1.734, 9.921, 22.168], [6.808, 2.96, 20.062], [5.622, 1.108, 19.476], [10.864, 9.921, 23.643], [1.737, 2.919, 22.17], [3.175, 2.92, 23.699], [6.809, 4.547, 18.049], [6.472, 6.316, 20.022], [4.364, 2.723, 19.39], [6.638, 2.436, 15.356], [5.611, 9.916, 23.641], [9.573, 4.664, 23.271], [5.617, 2.916, 23.647], [5.619, 6.42, 23.647], [8.422, 9.916, 23.706], [2.851, 4.669, 21.884], [8.969, 7.776, 19.106], [8.32, 3.084, 18.573], [10.823, 4.665, 21.685], [10.867, 1.172, 19.558], [3.413, 0.325, 17.077], [10.128, 1.955, 17.646], [0.697, 2.126, 15.366], [7.559, 5.014, 14.161], [0.572, 10.171, 12.329], [3.102, 3.158, 16.289], [3.264, 9.31, 17.14], [0.779, 7.872, 17.678], [8.042, 9.343, 18.71], [3.018, 0.532, 15.555], [2.438, 2.178, 15.059], [10.925, 4.721, 19.71], [7.923, 3.339, 14.679], [7.983, 6.718, 14.706], [8.663, 2.789, 13.235], [10.49, 8.82, 13.29], [9.097, 3.454, 16.084], [9.489, 7.639, 14.436], [4.134, 8.751, 13.738], [1.323, 4.739, 18.068], [6.473, 7.576, 14.68], [9.906, 2.106, 16.113]]}, "run_times": ["melt and quench of 2 cells with the learned potential PET-MAD, 64 runs (166 atoms): 2,057 to 5,194 s each on 4 vCPUs (AMD EPYC, Intel Xeon).", "r²SCAN relaxation, 127 runs (166 atoms): 99 to 726 s each on 16 vCPUs (AMD EPYC, Intel Xeon).", "HSE06 single point, 4 runs (166 atoms): 439 to 823 s each on 16 vCPUs (AMD EPYC, Intel Xeon)."]}